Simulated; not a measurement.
{"material": "amorphous SiO₂/largely crystalline HfO₂ with an oxide layer of 75% Ca and 25% Na", "family": "dipole layers between amorphous silica and largely crystalline hafnia", "design": {"dopant": "Ca", "codopant": "Na", "share": 25}, "added_cations_1e14_per_cm2": {"Ca": 5.44, "Na": 1.81}, "method": "Learned potentials made this structure. NEP89 quenched the two films, and PET-MAD relaxed them, and then, with every mass set to 25 u, melted the middle of the stack at 5000 K, held it at 3200 K for 4.5 ps, cooled it to 1400 K in 9 ps and then to 100 K, and relaxed it. r²SCAN at 500 eV (PAW, Γ point, dipole correction) then relaxed it for up to 12 steps, towards 0.12 eV/Å. Atoms tagged 0 stayed where the potentials put them, and those tagged 2 moved as one body. The undoped stacks' and crystalline oxides' values were calculated beforehand in the DFT code, with the same PAW files. A threshold shift is the vacuum step of a blank, which is the same stack with a layer of HfO₂, less this stack's.", "check_against_measurements": "This method missed its check: for six elements, differences between mean shifts were 0.32 V off, where 0.25 was allowed and predicting no change gives 0.44. That supports a large change's direction, and not its size. The other quantities are unchecked. No measured shift was compared for Ca. No measured shift was compared for Na.", "limits": "There is no silicon channel, gate metal or fixed charge, and the layer was put at the interface by hand. The potentials have no explicit long-range electrostatics. PET-MAD's energies favour large dipoles more than r²SCAN's do, so it probably exaggerates differences between layers. The slab's free faces can set its gap. The melt's height is fixed by an assumed volume for each oxide, which the added thickness mostly repeats.", "note": "This is one small glass. Its step scatters from glass to glass by 0.6 to 1.2 V, depending on the layer, so only the mean of many is a prediction. A state's shares are as the DFT code divides it among the atoms, and another division would give other shares.", "zero_of_the_shifts": "The blank only adds HfO₂ to HfO₂, which should shift nothing, yet its vacuum step lies 0.26 ± 0.05 V from that of the stack with no layer, for an unknown cause. So the zero of these shifts is unsure by about that much, and those from the blank were mostly more negative than the measured ones.", "threshold_shift_of_all_cells_V": {"mean": -1.138, "standard_error": 0.086, "cells": 128, "mean_from_the_stack_with_no_layer": -0.874}, "r2SCAN": {"vacuum_step_hafnia_less_silica_eV": 1.181, "slab_gap_eV": 2.904, "highest_filled_state_shares": {"O": 0.96, "Si": 0.0, "Hf": 0.04, "Ca": 0.0, "Na": 0.0}, "lowest_empty_state_shares": {"O": 0.57, "Si": 0.37, "Hf": 0.0, "Ca": 0.0, "Na": 0.06}, "threshold_shift_V": -2.448, "largest_force_left_eV_per_angstrom": 0.102, "dopants": {"Ca": {"effective_coordination_number": 4.86, "oxygen_bond_angstrom": 2.355, "share_of_its_oxygens_on_Si": 0.61, "share_of_its_oxygens_on_Hf": 0.57}, "Na": {"effective_coordination_number": 4.28, "oxygen_bond_angstrom": 2.431, "share_of_its_oxygens_on_Si": 1.0, "share_of_its_oxygens_on_Hf": 0.0}}, "Si_O_Si_bridges": 42, "oxygens_on_one_Si": 13, "O_O_bonds": 0}, "structure_from_the_learned_potentials": {"cell_angstrom": [10.5, 10.5, 28.0], "elements": "O O Si O O O O O O Si Si O Si Si Si O O O Si O O O Si O O O Si Si O O Si O O O Si O Si O O Si O O O O O Si O Si O Si Si O O Si Si Si O O O O O Si O O O O Si Si O O O O Hf O O Hf Hf O O Hf O O O Hf O O O O O O O O O Hf O O O Hf Hf O O Hf O Hf O O Hf O Hf O Hf O O O Hf O Hf Hf O O O O O Hf Hf O Hf Hf Hf Hf O O O O O O Hf O O O O Hf O O O Ca O O O Ca Ca Na O Ca Ca O Ca Na O", "tags": "011110111000001011111011111000010110111000100010011000110110111011010101211221211111222112112222112221111222212121111222221121121111112211222222111111111111111", "positions_angstrom": [[4.499, 5.243, 7.877], [1.96, 2.535, 9.562], [9.484, 3.414, 14.083], [9.031, 3.626, 12.572], [3.623, 9.809, 13.334], [5.368, 9.921, 7.707], [6.246, 6.634, 12.818], [9.917, 2.974, 9.396], [10.2, 9.72, 10.904], [0.792, 3.009, 8.528], [7.914, 2.068, 6.253], [8.447, 5.785, 8.387], [2.76, 0.124, 5.513], [0.438, 2.083, 5.743], [8.754, 6.247, 9.951], [2.792, 8.955, 5.1], [5.231, 3.732, 15.58], [0.604, 9.106, 8.578], [2.117, 9.412, 13.892], [3.494, 4.309, 10.32], [7.554, 7.225, 10.528], [0.823, 3.657, 5.358], [3.375, 8.138, 10.343], [6.077, 0.919, 9.72], [4.932, 6.313, 15.191], [1.88, 8.294, 10.947], [2.246, 3.47, 10.888], [3.788, 9.513, 7.9], [1.086, 4.467, 7.809], [6.609, 2.054, 5.248], [2.963, 7.455, 5.93], [5.612, 5.669, 10.264], [4.731, 3.863, 5.623], [9.029, 1.915, 14.528], [4.237, 5.432, 9.462], [4.02, 1.155, 5.094], [2.219, 3.272, 13.889], [10.356, 1.809, 11.54], [4.823, 8.038, 11.223], [8.201, 5.135, 6.93], [9.337, 1.757, 5.5], [6.716, 5.608, 6.361], [0.629, 3.605, 14.079], [8.079, 3.522, 6.957], [2.84, 0.066, 7.132], [6.01, 0.874, 8.123], [0.857, 4.241, 11.198], [5.057, 2.26, 5.781], [9.622, 5.495, 6.159], [9.855, 3.508, 11.091], [8.112, 0.539, 14.186], [3.342, 8.028, 7.407], [1.396, 0.926, 5.053], [5.08, 5.308, 6.348], [10.202, 0.303, 12.112], [6.144, 6.831, 11.264], [7.493, 1.018, 7.444], [2.707, 2.901, 12.352], [8.916, 4.857, 10.66], [1.676, 6.366, 5.947], [3.304, 6.735, 9.584], [4.176, 4.963, 15.506], [10.092, 7.171, 9.98], [4.261, 6.503, 5.55], [3.601, 9.5, 9.505], [0.872, 10.379, 13.218], [0.707, 5.04, 6.297], [0.486, 8.566, 10.057], [0.707, 1.94, 7.325], [1.903, 7.81, 13.841], [5.08, 1.998, 7.394], [6.511, 0.643, 13.992], [9.074, 4.681, 21.408], [5.537, 10.154, 19.35], [3.813, 7.863, 17.303], [3.823, 2.094, 22.514], [7.323, 2.095, 22.516], [5.663, 2.124, 19.063], [5.572, 6.044, 22.889], [2.062, 8.993, 17.458], [2.152, 10.169, 19.162], [9.112, 2.284, 18.956], [5.555, 7.44, 19.145], [8.954, 8.679, 16.774], [0.319, 8.818, 21.132], [9.075, 3.239, 22.938], [3.822, 8.817, 21.129], [7.387, 2.447, 17.203], [7.318, 4.979, 17.295], [3.827, 6.095, 20.93], [3.813, 2.593, 17.419], [7.029, 7.623, 17.051], [7.317, 8.816, 21.131], [9.067, 9.93, 21.415], [7.321, 6.097, 20.93], [9.068, 0.795, 22.888], [2.129, 4.914, 19.253], [0.298, 6.421, 18.732], [5.57, 9.934, 21.418], [7.327, 3.567, 21.122], [2.072, 3.237, 22.932], [0.218, 1.01, 18.834], [5.453, 4.916, 19.145], [5.734, 3.544, 17.615], [9.08, 4.97, 19.194], [0.323, 6.098, 20.929], [5.575, 4.683, 21.407], [5.571, 0.798, 22.895], [0.319, 7.34, 22.518], [9.066, 10.285, 19.368], [3.821, 7.341, 22.518], [0.388, 4.996, 17.256], [9.067, 8.485, 22.943], [2.951, 4.679, 14.407], [9.07, 3.742, 17.48], [0.341, 2.465, 17.133], [7.323, 6.381, 18.755], [0.321, 2.094, 22.512], [2.07, 6.042, 22.885], [3.825, 3.566, 21.12], [2.071, 0.795, 22.885], [0.319, 0.846, 20.929], [4.122, 10.403, 17.204], [7.436, 0.997, 18.796], [7.317, 7.341, 22.519], [0.563, 7.678, 17.009], [2.011, 3.592, 17.72], [2.07, 9.929, 21.413], [5.571, 8.93, 17.746], [3.766, 6.39, 18.781], [3.468, 5.11, 17.018], [7.25, 10.09, 17.374], [1.999, 2.169, 19.113], [2.037, 7.466, 19.04], [3.828, 0.846, 20.931], [2.07, 8.484, 22.941], [3.854, 1.097, 18.846], [2.529, 2.081, 14.88], [7.318, 0.847, 20.932], [0.323, 3.567, 21.118], [5.568, 8.488, 22.947], [2.074, 4.681, 21.407], [9.071, 6.044, 22.887], [5.573, 3.241, 22.933], [8.69, 0.117, 12.701], [0.474, 0.909, 15.447], [0.203, 10.172, 17.334], [2.088, 9.797, 15.488], [9.038, 7.374, 15.332], [4.166, 7.47, 13.544], [7.239, 6.082, 15.075], [10.115, 7.651, 7.378], [8.983, 4.397, 15.249], [0.458, 6.35, 15.129], [5.577, 0.087, 11.746], [9.052, 7.487, 18.634], [4.457, 1.059, 15.238], [9.694, 0.547, 8.961], [8.822, 10.09, 15.269]]}, "structure_after_r2SCAN": {"cell_angstrom": [10.5, 10.5, 28.0], "elements": "O O Si O O O O O O Si Si O Si Si Si O O O Si O O O Si O O O Si Si O O Si O O O Si O Si O O Si O O O O O Si O Si O Si Si O O Si Si Si O O O O O Si O O O O Si Si O O O O Hf O O Hf Hf O O Hf O O O Hf O O O O O O O O O Hf O O O Hf Hf O O Hf O Hf O O Hf O Hf O Hf O O O Hf O Hf Hf O O O O O Hf Hf O Hf Hf Hf Hf O O O O O O Hf O O O O Hf O O O Ca O O O Ca Ca Na O Ca Ca O Ca Na O", "tags": "011110111000001011111011111000010110111000100010011000110110111011010101211221211111222112112222112221111222212121111222221121121111112211222222111111111111111", "positions_angstrom": [[4.499, 5.243, 7.877], [1.968, 2.504, 9.519], [9.371, 3.281, 13.94], [8.896, 3.45, 12.422], [3.568, 9.794, 13.185], [5.368, 9.921, 7.707], [6.283, 6.659, 12.768], [9.89, 2.994, 9.345], [10.157, 9.722, 10.747], [0.792, 3.009, 8.528], [7.914, 2.068, 6.253], [8.447, 5.785, 8.387], [2.76, 0.124, 5.513], [0.438, 2.083, 5.743], [8.775, 6.277, 9.93], [2.792, 8.955, 5.1], [5.098, 3.531, 15.394], [0.64, 9.125, 8.453], [2.072, 9.334, 13.732], [3.514, 4.268, 10.309], [7.563, 7.251, 10.473], [0.823, 3.657, 5.358], [3.363, 8.126, 10.33], [6.063, 0.933, 9.707], [4.868, 6.118, 15.024], [1.848, 8.322, 10.856], [2.252, 3.422, 10.855], [3.788, 9.513, 7.9], [1.086, 4.467, 7.809], [6.609, 2.054, 5.248], [2.963, 7.455, 5.93], [5.624, 5.679, 10.238], [4.731, 3.863, 5.623], [8.918, 1.8, 14.425], [4.238, 5.418, 9.468], [4.02, 1.155, 5.094], [2.105, 3.137, 13.795], [10.371, 1.767, 11.417], [4.82, 8.025, 11.185], [8.201, 5.135, 6.93], [9.337, 1.757, 5.5], [6.716, 5.608, 6.361], [0.513, 3.457, 13.89], [8.079, 3.522, 6.957], [2.84, 0.066, 7.132], [6.01, 0.874, 8.123], [0.866, 4.2, 11.148], [5.057, 2.26, 5.781], [9.622, 5.495, 6.159], [9.848, 3.482, 11.034], [8.04, 0.418, 14.043], [3.342, 8.028, 7.407], [1.396, 0.926, 5.053], [5.08, 5.308, 6.348], [10.164, 0.269, 11.986], [6.158, 6.858, 11.222], [7.493, 1.018, 7.444], [2.679, 2.768, 12.28], [9.003, 4.924, 10.677], [1.676, 6.366, 5.947], [3.288, 6.708, 9.595], [4.079, 4.794, 15.348], [10.096, 7.212, 9.839], [4.261, 6.503, 5.55], [3.617, 9.494, 9.5], [0.826, 10.302, 13.069], [0.707, 5.04, 6.297], [0.495, 8.595, 9.934], [0.707, 1.94, 7.325], [1.926, 7.726, 13.626], [5.08, 1.998, 7.394], [6.439, 0.517, 13.843], [8.98, 4.529, 21.227], [5.448, 10.011, 19.163], [3.734, 7.702, 17.114], [3.728, 1.942, 22.333], [7.228, 1.943, 22.335], [5.57, 1.986, 18.892], [5.478, 5.891, 22.708], [1.98, 8.83, 17.307], [2.067, 10.024, 18.982], [9.01, 2.139, 18.79], [5.471, 7.298, 18.97], [8.874, 8.534, 16.629], [0.224, 8.666, 20.951], [8.981, 3.087, 22.757], [3.728, 8.665, 20.948], [7.288, 2.292, 17.024], [7.224, 4.824, 17.124], [3.732, 5.943, 20.749], [3.722, 2.43, 17.255], [6.948, 7.469, 16.869], [7.223, 8.664, 20.95], [8.973, 9.778, 21.234], [7.226, 5.945, 20.749], [8.974, 0.643, 22.707], [2.03, 4.77, 19.064], [0.224, 6.256, 18.561], [5.476, 9.781, 21.238], [7.233, 3.415, 20.941], [1.977, 3.084, 22.751], [0.117, 0.859, 18.668], [5.364, 4.773, 18.966], [5.642, 3.394, 17.457], [8.994, 4.82, 19.012], [0.229, 5.946, 20.748], [5.481, 4.531, 21.226], [5.477, 0.646, 22.714], [0.225, 7.188, 22.338], [8.97, 10.134, 19.176], [3.727, 7.189, 22.337], [0.298, 4.839, 17.071], [8.972, 8.333, 22.762], [2.813, 4.55, 14.29], [8.978, 3.583, 17.324], [0.24, 2.303, 16.974], [7.235, 6.231, 18.587], [0.227, 1.942, 22.331], [1.976, 5.889, 22.704], [3.731, 3.413, 20.939], [1.977, 0.642, 22.704], [0.224, 0.694, 20.748], [4.043, 10.252, 17.027], [7.339, 0.845, 18.62], [7.223, 7.189, 22.338], [0.499, 7.514, 16.845], [1.914, 3.427, 17.551], [1.976, 9.776, 21.232], [5.485, 8.779, 17.579], [3.684, 6.243, 18.618], [3.396, 4.948, 16.857], [7.16, 9.942, 17.189], [1.902, 2.024, 18.944], [1.959, 7.325, 18.87], [3.734, 0.694, 20.75], [1.976, 8.332, 22.76], [3.762, 0.943, 18.681], [2.396, 1.956, 14.796], [7.224, 0.695, 20.751], [0.229, 3.414, 20.937], [5.474, 8.336, 22.766], [1.98, 4.528, 21.226], [8.977, 5.891, 22.706], [5.479, 3.089, 22.752], [8.646, 0.082, 12.544], [0.36, 0.742, 15.318], [0.112, 10.003, 17.171], [2.001, 9.659, 15.328], [8.991, 7.248, 15.182], [4.21, 7.494, 13.535], [7.188, 5.965, 14.973], [10.032, 7.638, 7.381], [8.888, 4.289, 15.078], [0.413, 6.248, 14.977], [5.46, 0.129, 11.733], [8.971, 7.33, 18.458], [4.386, 1.034, 15.171], [9.656, 0.563, 8.925], [8.752, 9.941, 15.087]]}, "run_times": ["melt and quench of 2 cells with the learned potential PET-MAD, 64 runs (159 atoms): 2,047 to 5,089 s each on 4 vCPUs (AMD EPYC, Intel Xeon).", "r²SCAN relaxation, 128 runs (159 atoms): 94 to 1,174 s each on 16 vCPUs (AMD EPYC, Intel Xeon).", "HSE06 single point, 4 runs (159 atoms): 416 to 817 s each on 16 vCPUs (AMD EPYC, Intel Xeon)."]}